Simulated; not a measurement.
{"formula": "Ti4IrBi2", "space_group": "I4/mcm", "property": "relaxed structure and formation energy", "method": {"name": "r²SCAN", "program": "dft", "known_error": "On compounds other than oxides and halides in our tests, it missed measured formation enthalpies by 0.06 eV per atom and volumes by 1.6% on average. Its competing phases and elements may have used any of our builds. Put on one zero, their energies agreed within 0.13 meV per atom in nine of ten, but about one magnetic run in fifty ended in another state."}, "notes": ["A learned potential took the relaxation's first steps, and DFT finished it. No distortion of lower symmetry was looked for, except any that an order of spins or orbitals brings, so the crystal may be unstable against one.", "The values with spin–orbit coupling rest on a further run, with no atom moved and the spins started along c. All the others leave it out. In our tests on four compounds of Pb, formation energies lay 0.12 eV per atom below measured enthalpies on average without the coupling, and 0.03 below with it.", "The hull is built from a list of measured and predicted phases of these elements, in the same method. Most of those were relaxed by a learned potential and then loosely by DFT, which in a few left the potential's cell as it was.", "In our tests the cohesive energies of 22 transition metals missed by 0.4 eV per atom on average, and a compound carries its elements' errors in proportion.", "Without spin–orbit coupling, which lowers free atoms of Tl, Pb, Bi and Po, the cohesive energy is too high.", "The states at the Fermi level are averaged over about 0.1 eV.", "The formation energy is relative to ω-Ti (lower in r²SCAN than its usual form), fcc Ir and rhombohedral Bi.", "Our list of phases has no other structure of this formula, so none was compared.", "r²SCAN can give a metal moments that are too large, or that the real one lacks, and can choose the wrong order."], "caution": "Some of these results are doubtful; see the notes after them.", "structure": {"cell": {"a": 10.585, "c": 5.13}, "sites": [["Ti", "16k", 0.0839, 0.2009, 0], ["Ir", "4a", 0, 0, 0.25], ["Bi", "8h", 0.1415, 0.6415, 0]], "relaxed_in": "r²SCAN", "before_relaxation": {"source": "a guess, made by putting other elements into another crystal's structure, and relaxing or resizing it with learned potentials", "space_group": "I4/mcm", "cell": {"a": 10.583, "c": 5.094}, "sites": [["Ti", "16k", 0.0831, 0.2015, 0], ["Ir", "4a", 0, 0, 0.25], ["Bi", "8h", 0.1405, 0.6405, 0]]}}, "values": {"formation_energy_eV_per_atom": -0.473, "energy_above_hull_meV_per_atom": 0, "cohesive_energy_eV_per_atom": 4.82, "band_gap_eV": 0.0, "states_at_fermi_level_per_eV_per_atom": 0.37, "unenhanced_sommerfeld_coefficient_mJ_per_K2_per_mol_of_atoms": 0.88, "density_g_per_cm3": 9.26, "volume_Å3_per_atom": 20.53, "magnetic_order": "antiferromagnetic", "kind_of_order_is_decided_in_this_method": true, "net_moment_μB_per_formula_unit": 0.0, "formation_energy_with_spin_orbit_eV_per_atom": -0.452, "band_gap_with_spin_orbit_eV": 0.0, "states_at_fermi_level_with_spin_orbit_per_eV_per_atom": 0.42, "dimensions_of_bonding": 3, "is_polar": false, "nearest_neighbours_Å": {"Ir–Ir": 2.56, "Ti–Ir": 2.64, "Ti–Bi": 2.91}, "neighbours": {"Ti": "2 Ir at 2.64 Å (58° apart), 4 Bi (1 at 2.91, 1 at 2.97 and 2 at 3.12 Å) and 7 Ti at 3.11 to 3.26 Å", "Ir": "2 Ir at 2.56 Å and 8 Ti at 2.64 Å", "Bi": "8 Ti (2 at 2.91, 2 at 2.97 and 4 at 3.12 Å)"}, "shortest_distances_of_other_pairs_Å": {"Bi–Bi": 3.94}, "lowest_mixture_of_other_formulas": [{"formula": "Ti2Ir", "space_group": "I4/mmm", "share_of_atoms": 0.429, "formation_energy_eV_per_atom": -0.781, "structure_is_by_analogy": true}, {"formula": "Ti8Bi9", "space_group": "P4/nmm", "share_of_atoms": 0.374, "formation_energy_eV_per_atom": -0.227, "structure_is_from": "the Materials Project"}, {"formula": "Ti5Bi4", "space_group": "I4/m", "share_of_atoms": 0.198, "formation_energy_eV_per_atom": -0.259, "structure_is_from": "Alexandria"}], "energy_above_that_mixture_meV_per_atom": -2}, "notes_on_the_results": {"notes": ["The relaxed crystal is itself among the listed phases, one built by analogy with a form of Ti₄CoBi₂.", "In its magnetic order, a distortion shifts atoms by up to 0.02 Å, which is averaged out in the structure that is given."]}, "run_times": {"relaxation_and_ground_state": ["The learned potential PET-MAD, first guess at the structure, which DFT may not use (14 atoms): 12 s on 4 vCPUs (AMD EPYC).", "r²SCAN single point, 4 runs (14 atoms): from 14 s (45 k-points, spin-polarised) to 33 s (160 k-points, spin-polarised, light settings) on 4 vCPUs (AMD EPYC), summing to 86 s.", "r²SCAN single point, 39 runs (spin-polarised): from 11 s to 62 s (both of those: 14 atoms, 160 k-points, light settings) on 16 vCPUs (AMD EPYC), summing to 20 min.", "r²SCAN relaxation, 7 runs: from 12 s (14 atoms, 160 k-points, 5 steps) to 45 s (14 atoms, 160 k-points, spin-polarised, 5 steps) on 16 vCPUs (AMD EPYC), summing to 3.7 min.", "r²SCAN single point with band energies (14 atoms, 320 k-points, bands at 151 k-points, spin-polarised): 87 s on 16 vCPUs (AMD EPYC).", "r²SCAN single point with density of states (14 atoms, 81 k-points, 648-point k-mesh for the density of states, spin-polarised): 39 s on 16 vCPUs (AMD EPYC).", "r²SCAN+SOC single point with density of states (14 atoms, 81 k-points, 648-point k-mesh for the density of states): 2.1 min on 16 vCPUs (AMD EPYC).", "Together these used 7.6 vCPU-hours."]}}